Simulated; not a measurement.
{"formula": "Zr3TiN4", "space_group": "Pm-3m", "property": "surface energy and work function", "of": {"face": "(1 1 0)", "termination": "half a plane of Zr2N2, with ZrTiN2 at 1.60 Å beneath it as cut"}, "method": {"name": "r²SCAN on a slab", "program": "dft", "known_error": "In our r²SCAN tests on four faces of Fe and Ni, work functions were 0.25 to 1.0 eV too low, and Fe's mean surface energy matched measurement; other magnets' are untested."}, "notes": ["The slab was started in the crystal's magnetic order, and no other was tried at the face.", "The surface stress is rough: in our test on one face of a metal, it went from 0.8 to 1.9 N/m with the mesh and the thickness.", "The cut leaves half of one plane on each side, and a face that ends in a whole plane can have very different values.", "The cut breaks 27.7 Zr–Zr (3.19 Å), 20.8 Zr–N (2.26 Å), 20.8 Zr–Ti (3.19 Å) and 6.9 Ti–N (2.26 Å) bonds per nm², for the two new faces together.", "The slab is bare and stoichiometric. A learned potential (PET-OMat) chose its cut and starting positions, from which r²SCAN relaxed it. A reconstruction may have been missed, and no other thickness was tried."], "caution": "The crystal's structure or ground state is in some doubt; see the notes after the results.", "structure": {"cell": {"a": 4.517}, "sites": [["Zr", "3c", 0, 0.5, 0.5], ["Ti", "1a", 0, 0, 0], ["N", "1b", 0.5, 0.5, 0.5], ["N", "3d", 0.5, 0, 0]], "relaxed_in": "r²SCAN", "starting_structure": "an ordered model of a disordered alloy, made by putting other elements into a structure from the Materials Project or the Crystallography Open Database and relaxing it with the learned potential PET-OMat", "slab": {"atoms": 32, "thickness_A": 12.8, "surface_cell": {"a": 4.52, "b": 6.39, "gamma": 90.0}}}, "values": {"surface_energy_J_per_m2": 2.13, "work_function_eV": 2.22, "tensile_surface_stress_averaged_over_directions_N_per_m": 2.6, "outer_atoms_move_out_from_slab_middle_A": {"Zr": -0.21, "N": -0.13}}, "ground_state": {"method": "r²SCAN", "program": "dft", "energy_above_hull_meV_per_atom": 63, "magnetic_order": "antiferromagnetic", "kind_of_order_is_decided_in_this_method": false}, "notes_on_the_results": {"notes": ["The remaining notes are on the crystal's structure and ground state.", "The magnetic order is undecided, since the lowest states are too close to rank with confidence. Only some starts reach its moments, and DFT often gives such a metal moments that the real one lacks, so this one's may not be real."]}, "run_times": {"this_property": ["The learned potential PET-OMat, first guess at the structure, which DFT may not use (16 atoms): 12 s on 4 vCPUs (Intel Xeon).", "The learned potential PET-OMat, screening and relaxations of candidate slabs, 4 runs: from 26 s (at most 96 atoms, 1 face) to 64 s (at most 96 atoms, 6 faces) on 16 vCPUs, summing to 2.6 min.", "r²SCAN relaxation in a fixed cell, 4 runs (spin-polarised, cell with vacuum): from 95 s (48 atoms, 36 k-points, 5 steps) to 12 min (96 atoms, 16 k-points, 6 steps) on 16 vCPUs (AMD EPYC), summing to 17 min.", "r²SCAN single point, 5 runs (spin-polarised): from 17 s (16 atoms, 1,215 k-points) to 3.0 min (16 atoms, 1,188 k-points) on 16 vCPUs (AMD EPYC), summing to 7.2 min.", "r²SCAN single point (96 atoms, 36 k-points, spin-polarised, cell with vacuum): 8.1 min on 32 vCPUs (AMD EPYC).", "r²SCAN relaxation in a fixed cell, unfinished (96 atoms, 16 k-points, spin-polarised, cell with vacuum): 5.0 h on 16 vCPUs (AMD EPYC).", "Together these used 92 vCPU-hours.", "These runs were for 4 cuts of its faces together."]}}